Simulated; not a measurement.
{"material": "amorphous Ta₂O₅", "defect": "Re in place of Ta", "method": "These results are calculated by density functional theory, in the hybrid HSE06 unless a key names another functional. The film is modelled by 6 periodic cells, with no surface, which were chosen from 8 for a low energy and a wide gap. First the learned potential PET-MAD-S 1.6 quenched them from the melt at about 70 K/ps, with springs to keep hot anions from pairing. r²SCAN then aged each by keeping whichever of over 100 local disturbances lowered it, and r²SCAN+rVV10 relaxed it to zero stress. Plain r²SCAN then relaxed its atoms once more. Each site is a random Ta atom of a cell. The film only relaxes about the defect, and isn't melted or annealed with it, so an impurity that was there during growth may be bonded otherwise. Our plane-wave PAW DFT code relaxed each charge at fixed volume and spin, first in r²SCAN (500 eV) from distorted starts and from the neighbouring charges' structures, and then in HSE06 (450 eV) from the best of those, at Γ. Spin–orbit coupling and zero-point motion are left out. Charged cells have Kumagai and Oba's correction, and vertical levels that of Gake et al., both in our own code, with the film's dielectric constants from perturbation theory in r²SCAN, at Γ in one to three of its cells.", "known_error": "In our tests, mostly on vacancies, H and main-group guests in oxides and nitrides, a site's thermodynamic level in HSE06 moved by 0.05 eV in VASP at the same structures (root mean square), by 0.2 in a cell four times as large, and by 0.2 with 60% more starts, which moved a mean of six sites by 0.1. Most hardly moved, and a few by 1 eV or more. Those starts moved HSE06's vertical levels by 0.4 eV, and formation energies in both HSE06 and r²SCAN by 0.2, apart from two sites in Si₃N₄. Where we compared them, HSE06's gaps of such cells lay from about 1.5 eV under measured ones (SiO₂ and AlN) to about 1 over (Nb₂O₅), so whether a level near an edge is in a real film's gap isn't settled.", "check_against_measurements": "In HSE06, eleven vertical levels in amorphous oxides were 0.9 eV from measured absorption, photoemission and detrapping energies (root mean square), which misses our bar of 0.6, though an absorption also has the attraction that these leave out. The error in a change was 1.2 eV, against 2.1 for predicting none. HSE06's thermodynamic levels in two silicate glasses failed against redox potentials in melts: under 80% of pairs were in order, and changes were worse than predicting none. A melt compensates each charge and these cells don't, and the errors follow the defect's charge, by about 1 eV for each unit.", "definitions": "A level is the Fermi level at which two relaxed charges are equal in energy, whatever barrier lies between them. A vertical level keeps the atoms of its first charge, and has no attraction between electron and hole. Each method's edges are its own highest filled and lowest empty levels of the same cell with nothing added. They can be tail states, and they and the film's own traps can lie on the miscoordinated atoms that a fast quench leaves. U is the level at which a charge gains an electron less that at which it loses one. It is given only at sites where every carrier is on or beside the defect, and the spin on the Re changes in both steps with no bond between anions made or broken, so its mean needn't be the difference of the mean levels. A carrier counts as spread if under about half of it lies in a sphere of 15 atoms' volume. So small a cell can't hold a shallow, hydrogen-like state. A state with no unpaired electron is spin-restricted. Each method has its own state of each charge, which is the lowest that it found, except that one with a spread carrier has to be 0.7 eV lower to count, and one with a carrier trapped elsewhere 0.5 eV. Charges that weren't tried can be lower, as the film itself can trap further carriers. A bond is any contact within 0.45 Å of the covalent radii's sum that no third atom bridges at over 80°. Formation energies have the Fermi level at the method's own valence edge, and exchange atoms with hcp Re and bcc Ta. They leave out what the glass itself gained, where undoing the defect shows a gain. If the Re held all the change, its formal valence would be the charge plus 5.", "charges_tried": ["+2", "+1", "0", "−1", "−2"], "sites": 6, "levels": [{"charges": "+2/+1", "above_valence_edge_in_hse06_ev": {"mean": 2.42, "standard_deviation": 0.18, "sites": 6}, "below_conduction_edge_in_hse06_ev": {"mean": 2.46, "standard_deviation": 0.24, "sites": 6}, "above_valence_edge_by_site_in_hse06_ev": [2.24, 2.39, 2.59, 2.21, 2.67, 2.44], "above_valence_edge_in_r2scan_ev": {"mean": 1.85, "standard_deviation": 0.17, "sites": 6}}, {"charges": "+1/0", "above_valence_edge_in_hse06_ev": {"mean": 2.9, "standard_deviation": 0.24, "sites": 6}, "below_conduction_edge_in_hse06_ev": {"mean": 1.98, "standard_deviation": 0.25, "sites": 6}, "above_valence_edge_by_site_in_hse06_ev": [3.1, 2.87, 2.94, 2.99, 2.45, 3.08], "above_valence_edge_in_r2scan_ev": {"mean": 2.29, "standard_deviation": 0.23, "sites": 6}}, {"charges": "0/−1", "above_valence_edge_in_hse06_ev": {"mean": 3.58, "standard_deviation": 0.24, "sites": 6}, "below_conduction_edge_in_hse06_ev": {"mean": 1.3, "standard_deviation": 0.24, "sites": 6}, "above_valence_edge_by_site_in_hse06_ev": [3.78, 3.87, 3.37, 3.68, 3.52, 3.27], "above_valence_edge_in_r2scan_ev": {"mean": 2.95, "standard_deviation": 0.17, "sites": 6}}, {"charges": "−1/−2", "above_valence_edge_in_hse06_ev": {"mean": 4.33, "standard_deviation": 0.51, "sites": 6}, "below_conduction_edge_in_hse06_ev": {"mean": 0.56, "standard_deviation": 0.47, "sites": 6}, "above_valence_edge_by_site_in_hse06_ev": [3.83, 4.0, 4.72, 5.17, 4.17, 4.08], "above_valence_edge_in_r2scan_ev": {"mean": 3.54, "standard_deviation": 0.5, "sites": 6}, "notes_on_hse06": ["At 1 of the 6 sites it lies above the conduction edge, so charge −2 is at best metastable."]}, {"charges": "+2/0", "above_valence_edge_in_hse06_ev": {"mean": 2.66, "standard_deviation": 0.08, "sites": 6}, "below_conduction_edge_in_hse06_ev": {"mean": 2.22, "standard_deviation": 0.15, "sites": 6}, "above_valence_edge_by_site_in_hse06_ev": [2.67, 2.63, 2.77, 2.6, 2.56, 2.76], "above_valence_edge_in_r2scan_ev": {"mean": 2.07, "standard_deviation": 0.07, "sites": 6}}], "vertical_levels": [{"from_charge": "+2", "to_charge": "+1", "above_valence_edge_in_hse06_ev": {"mean": 3.6, "standard_deviation": 0.29, "sites": 6}, "below_conduction_edge_in_hse06_ev": {"mean": 1.28, "standard_deviation": 0.35, "sites": 6}, "above_valence_edge_by_site_in_hse06_ev": [3.64, 3.45, 3.82, 3.19, 4.0, 3.54]}, {"from_charge": "+1", "to_charge": "+2", "above_valence_edge_in_hse06_ev": {"mean": 1.17, "standard_deviation": 0.18, "sites": 6}, "below_conduction_edge_in_hse06_ev": {"mean": 3.71, "standard_deviation": 0.21, "sites": 6}, "above_valence_edge_by_site_in_hse06_ev": [0.88, 1.29, 1.33, 1.19, 1.04, 1.29]}, {"from_charge": "+1", "to_charge": "0", "above_valence_edge_in_hse06_ev": {"mean": 4.0, "standard_deviation": 0.2, "sites": 6}, "below_conduction_edge_in_hse06_ev": {"mean": 0.88, "standard_deviation": 0.21, "sites": 6}, "above_valence_edge_by_site_in_hse06_ev": [4.12, 3.91, 4.11, 4.13, 3.62, 4.12]}, {"from_charge": "0", "to_charge": "+1", "above_valence_edge_in_hse06_ev": {"mean": 1.83, "standard_deviation": 0.21, "sites": 6}, "below_conduction_edge_in_hse06_ev": {"mean": 3.05, "standard_deviation": 0.22, "sites": 6}, "above_valence_edge_by_site_in_hse06_ev": [2.07, 1.81, 1.82, 1.92, 1.46, 1.92]}, {"from_charge": "0", "to_charge": "−1", "above_valence_edge_in_hse06_ev": {"mean": 4.78, "standard_deviation": 0.15, "sites": 5}, "below_conduction_edge_in_hse06_ev": {"mean": 0.13, "standard_deviation": 0.13, "sites": 5}, "above_valence_edge_by_site_in_hse06_ev": [4.91, 4.7, null, 4.97, 4.62, 4.68], "notes_on_hse06": ["At 1 of the 6 sites it lies within the conduction band.", "At 1 of the 6 sites there is no value, as a carrier lay away from the defect, the orbital nearest the gap wasn't the defect's, the changed state wasn't found on it, or a calculation failed. The mean leaves such sites out."]}, {"from_charge": "−1", "to_charge": "0", "above_valence_edge_in_hse06_ev": {"mean": 2.24, "standard_deviation": 0.15, "sites": 6}, "below_conduction_edge_in_hse06_ev": {"mean": 2.64, "standard_deviation": 0.13, "sites": 6}, "above_valence_edge_by_site_in_hse06_ev": [2.25, 2.27, 2.25, 2.45, 1.98, 2.26]}, {"from_charge": "−1", "to_charge": "−2", "above_valence_edge_in_hse06_ev": {"mean": 5.07, "sites": 1}, "below_conduction_edge_in_hse06_ev": {"mean": -0.22, "sites": 1}, "above_valence_edge_by_site_in_hse06_ev": [5.07, null, null, null, null, null], "notes_on_hse06": ["At 1 of the 6 sites it lies within the conduction band.", "At 5 of the 6 sites there is no value, as a carrier lay away from the defect, the orbital nearest the gap wasn't the defect's, the changed state wasn't found on it, or a calculation failed. The mean leaves such sites out."]}, {"from_charge": "−2", "to_charge": "−1", "above_valence_edge_in_hse06_ev": {"mean": 2.94, "standard_deviation": 0.65, "sites": 6}, "below_conduction_edge_in_hse06_ev": {"mean": 1.94, "standard_deviation": 0.67, "sites": 6}, "above_valence_edge_by_site_in_hse06_ev": [2.38, 2.52, 4.17, 3.12, 2.75, 2.71]}], "u_by_charge_in_hse06_ev": {"+1": {"mean": 0.48, "standard_deviation": 0.39, "sites": 6}, "0": {"mean": 0.68, "standard_deviation": 0.33, "sites": 6}, "−1": {"mean": 0.75, "standard_deviation": 0.6, "sites": 6}}, "states_in_hse06": [{"charge": "+2", "sites_where_it_is_the_lowest_of_the_charges_tried_somewhere_in_the_gap": 6, "sites_by_unpaired_electrons": {"0": 6}, "bonds_of_the_added_Re": {"O": {"mean_number": 5.3, "mean_length_angstrom": 1.83}}, "formation_energy_in_r2scan_ev": {"mean": 1.64, "standard_deviation": 0.1, "sites": 6}}, {"charge": "+1", "sites_by_where_its_carriers_lie": {"on or beside the defect": 6}, "sites_where_it_is_the_lowest_of_the_charges_tried_somewhere_in_the_gap": 5, "sites_by_unpaired_electrons": {"1": 6}, "sites_by_element_with_most_spin": {"Re": 6}, "spin_on_the_added_Re_where_the_state_has_unpaired_electrons": {"mean": 0.67, "standard_deviation": 0.02, "sites": 6}, "bonds_of_the_added_Re": {"O": {"mean_number": 5.7, "mean_length_angstrom": 1.9}}, "formation_energy_in_r2scan_ev": {"mean": 3.49, "standard_deviation": 0.19, "sites": 6}}, {"charge": "0", "sites_by_where_its_carriers_lie": {"on or beside the defect": 6}, "sites_where_it_is_the_lowest_of_the_charges_tried_somewhere_in_the_gap": 6, "sites_by_unpaired_electrons": {"2": 5, "0": 1}, "sites_by_element_with_most_spin": {"Re": 5}, "spin_on_the_added_Re_where_the_state_has_unpaired_electrons": {"mean": 1.37, "standard_deviation": 0.03, "sites": 5}, "bonds_of_the_added_Re": {"O": {"mean_number": 5.8, "mean_length_angstrom": 1.96}}, "formation_energy_in_r2scan_ev": {"mean": 5.78, "standard_deviation": 0.08, "sites": 6}}, {"charge": "−1", "sites_by_where_its_carriers_lie": {"on or beside the defect": 6}, "sites_where_it_is_the_lowest_of_the_charges_tried_somewhere_in_the_gap": 6, "sites_by_unpaired_electrons": {"3": 6}, "sites_by_element_with_most_spin": {"Re": 6}, "spin_on_the_added_Re_where_the_state_has_unpaired_electrons": {"mean": 2.12, "standard_deviation": 0.04, "sites": 6}, "bonds_of_the_added_Re": {"O": {"mean_number": 5.7, "mean_length_angstrom": 1.99}}, "formation_energy_in_r2scan_ev": {"mean": 8.73, "standard_deviation": 0.16, "sites": 6}}, {"charge": "−2", "sites_by_where_its_carriers_lie": {"on or beside the defect": 6}, "sites_where_it_is_the_lowest_of_the_charges_tried_somewhere_in_the_gap": 5, "sites_by_unpaired_electrons": {"2": 4, "4": 1, "0": 1}, "sites_by_element_with_most_spin": {"Re": 5}, "spin_on_the_added_Re_where_the_state_has_unpaired_electrons": {"mean": 1.82, "standard_deviation": 0.67, "sites": 5}, "bonds_of_the_added_Re": {"O": {"mean_number": 5.7, "mean_length_angstrom": 2.03}}, "formation_energy_in_r2scan_ev": {"mean": 12.26, "standard_deviation": 0.53, "sites": 6}}], "film": {"cells": 6, "atoms_in_a_cell": {"O": 75, "Ta": 30}, "atoms_of_all_its_cells_by_number_of_bonds_in_r2scan": {"O": {"2": 305, "3": 144, "4": 1}, "Ta": {"4": 2, "5": 50, "6": 109, "7": 18, "8": 1}}, "density_in_r2scan_rvv10_g_per_cm3": 7.66, "static_dielectric_constant_in_r2scan": 22.49, "electronic_dielectric_constant_in_r2scan": 4.44, "gap_in_hse06_ev": 4.88, "gap_in_r2scan_ev": 3.78, "cells_found_to_trap_one_hole_stably_with_nothing_added_in_hse06": "6 of 6", "level_of_that_hole_above_valence_edge_in_hse06_ev": {"mean": 1.01, "standard_deviation": 0.08, "sites": 6}, "cells_found_to_trap_one_electron_stably_with_nothing_added_in_hse06": "6 of 6", "level_of_that_electron_above_valence_edge_in_hse06_ev": {"mean": 4.6, "standard_deviation": 0.14, "sites": 6}}, "run_times": ["a batch of r²SCAN relaxations in our DFT code, 114 runs (105 atoms): 13 to 475 s each on 16 vCPUs (AMD EPYC, Intel Xeon).", "a batch of HSE06 relaxations in our DFT code, 43 runs (105 atoms): 40 to 789 s each on 16 vCPUs (AMD EPYC).", "a batch of HSE06 single points in our DFT code, 6 runs (105 atoms): 552 to 809 s each on 16 vCPUs (AMD EPYC)."]}